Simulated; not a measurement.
{"formula": "C18H32CdN6O6S2", "space_group": "P-1", "property": "refractive index and optical absorption", "method": {"name": "r²SCAN+rVV10 by independent particles, moved to HSE06's gap, without excitons, local fields, phonons or spin–orbit coupling", "program": "dft", "known_error": "In our tests on three crystals of molecules or rare-gas atoms the refractive index was 6 to 9% too high, partly because their relaxed cells are denser than the measured ones."}, "notes": ["Local fields, which are strong in a molecule or a molecular ion, would lower the index most along its bonds, and can halve the birefringence, though they hardly changed a carbonate's.", "The onsets rest on HSE06's gap, which is too narrow in such crystals, and leave out excitons, which lower a real edge and so take back much of that error, or reverse it. In our two tests, that gap lay 0.3 and 0.4 eV above the measured edge of absorption.", "Coordinates of k are in the reciprocal axes of the conventional cell.", "The remaining notes are on the crystal's structure and ground state.", "In a crystal of molecules, the gap in r²SCAN+rVV10 was typically 35 to 45% narrower than by G₀W₀ in our tests."], "values": {"refractive_index_at_long_wavelengths": 1.71, "electronic_permittivity": 2.94, "refractive_index_at_589_nm": 1.75, "refractive_index_at_589_nm_by_polarisation": {"at 55° from b": 1.6, "at 37° from a": 1.79, "at 34° from c": 1.84}, "birefringence_at_long_wavelengths": 0.205, "birefringence_at_589_nm": 0.238, "abbe_number": 28, "onset_of_direct_absorption_at_1_per_μm_eV": 3.88, "onset_above_band_gap_eV": 0.04, "onset_of_direct_absorption_at_10_per_μm_eV": 4.3, "direct_absorption_at_589_nm_per_μm": 0, "efficiency_of_an_ideal_solar_cell_0.5_μm_thick_by_direct_absorption_percent": 0.1}, "structure": {"cell": {"a": 7.975, "b": 8.375, "c": 10.065, "alpha": 111.55, "beta": 91.29, "gamma": 115.15}, "sites": [["N", "2i", 0.031, 0.7392, 0.0199], ["N", "2i", 0.1218, 0.1111, 0.2533], ["N", "2i", 0.276, 0.0813, 0.8965], ["H", "2i", -0.0097, 0.8163, 0.5548], ["H", "2i", 0.0262, 0.7301, 0.6835], ["H", "2i", 0.0863, 0.3495, 0.9555], ["H", "2i", 0.0513, 0.8806, 0.3154], ["H", "2i", 0.0531, 0.6544, 0.927], ["H", "2i", 0.2412, 0.2389, 0.2841], ["H", "2i", 0.2173, 0.1555, 0.7314], ["H", "2i", 0.2266, 0.7338, 0.1645], ["H", "2i", 0.233, 0.672, 0.3516], ["H", "2i", 0.2365, 0.6329, 0.5801], ["H", "2i", 0.2955, 0.0453, 0.3647], ["H", "2i", 0.3206, 0.9227, 0.1063], ["H", "2i", 0.3207, -0.0003, 0.6782], ["H", "2i", 0.3381, 0.0013, 0.9069], ["H", "2i", 0.3754, 0.2231, 0.9482], ["H", "2i", 0.4353, 0.5849, 0.1818], ["Cd", "1a", 0, 0, 0], ["C", "2i", 0.0242, 0.8545, 0.6723], ["C", "2i", 0.1677, 0.97, 0.2783], ["C", "2i", 0.1972, 0.8377, 0.1402], ["C", "2i", 0.2187, 0.0303, 0.7408], ["C", "2i", 0.3273, 0.5987, 0.509], ["C", "2i", 0.3264, 0.6212, 0.3808], ["C", "2i", 0.4413, 0.5246, 0.548], ["C", "2i", 0.4397, 0.5719, 0.285], ["C", "2i", 0.4457, 0.4978, 0.6797], ["O", "2i", 0.1158, 0.4669, 0.7342], ["O", "2i", 0.3494, 0.5237, 0.9286], ["O", "2i", 0.3971, 0.7818, 0.8515], ["S", "2i", 0.3155, 0.5729, 0.8089]], "relaxed_in": "r²SCAN+rVV10", "starting_structure": "a measured one from the Crystallography Open Database"}, "ground_state": {"method": "r²SCAN+rVV10", "program": "dft", "energy_above_hull_meV_per_atom": 156, "magnetic_order": "none"}, "notes_on_the_results": {"notes": ["Every transition is moved up by 1.01 eV, which makes the least direct gap 3.87 eV, as in HSE06. The band gap in HSE06 is 3.84 eV, and without phonons nothing is absorbed between the two.", "The transition across r²SCAN+rVV10's least direct gap, at the zone-boundary point k = (0, 0.5, −0.5), is forbidden or nearly so: its Kane energy 2|p|²/m is under 0.01 eV. The first transition at that point whose mean Kane energy is 1 eV or more lies 1.50 eV higher.", "Some polarisation reaches 1 per μm at 3.87 eV, and each has done so by 5.55 eV. But they don't all reach it at once until 5.75 eV.", "Up to 11 eV, the mean ε₂, smoothed by 0.1 eV, has 5 peaks, of which the lowest in energy and the most prominent are 1.9 at 4.4 eV, 5.1 at 5.3 eV, 1.3 at 6.2 eV and 2.0 at 7.0 eV.", "The remaining notes are on the crystal's structure and ground state.", "Its volume ends 6% smaller than in the measured structure from which it began. The calculation leaves out thermal and zero-point expansion."]}, "run_times": {"this_property": ["HSE06 single point with band energies (65 atoms, 3×3×3 k-mesh, bands at 7 k-points): 52 s on 32 vCPUs (Intel Xeon).", "r²SCAN+rVV10 single point with independent-particle optics (65 atoms, 48 k-points, 245 bands, k·p interpolation between the k-points): 87 s on 16 vCPUs (Intel Xeon).", "r²SCAN+rVV10 single point with independent-particle optics (65 atoms, 48 k-points, 1 k-point for the optics, 88 empty bands): 80 s on 16 vCPUs (Intel Xeon).", "Together these used 72 vCPU-minutes."]}}